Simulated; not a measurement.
{"formula": "HfMn2", "space_group": "P6_3/mmc", "property": "surface energy and work function", "of": {"face": "(1 0 -1 1)", "termination": "half a plane of Mn, with 2 Mn at 0.32 Å beneath it as cut"}, "method": {"name": "r²SCAN on a slab", "program": "dft", "known_error": "In our r²SCAN tests on four faces of Fe and Ni, work functions were 0.25 to 1.0 eV too low, and Fe's mean surface energy matched measurement; other magnets' are untested."}, "notes": ["The slab was started in the crystal's magnetic order, and no other was tried at the face.", "The surface stress is rough: in our test on one face of a metal, it went from 0.8 to 1.9 N/m with the mesh and the thickness.", "The moments are sizes, for each element's outermost atoms, however deep those lie. Each is within a sphere whose radius is about 0.4 of its atom's shortest bond, so a change in that bond at the face changes the value by that alone.", "The cut leaves half of one plane on each side, and a face that ends in a whole plane can have very different values.", "The slab is bare and stoichiometric. A learned potential (PET-OMat) chose its cut and starting positions, from which r²SCAN relaxed it. A reconstruction may have been missed, and no other thickness was tried.", "The values leave out spin–orbit coupling.", "The remaining notes are on the crystal's structure and ground state.", "A non-collinear magnetic order, of which none was calculated, may be lower.", "r²SCAN can give a metal moments that are too large, or that the real one lacks, and can choose the wrong order.", "r²SCAN's large moments on Mn made several metals' volumes over 5% too large in our tests."], "caution": "The crystal's structure or ground state is in some doubt; see the notes after the results.", "values": {"surface_energy_J_per_m2": 2.29, "work_function_eV": 3.97, "tensile_surface_stress_averaged_over_directions_N_per_m": 0.3, "outer_atoms_move_out_from_slab_middle_A": {"Mn": -0.14}, "moment_within_spheres_of_topmost_atoms_μB": {"Mn": 3.93}, "their_moment_within_spheres_in_the_crystal_μB": {"Mn": 3.19}}, "structure": {"cell": {"a": 5.154, "c": 8.262}, "sites": [["Hf", "4f", "1/3", "2/3", 0.0681], ["Mn", "2a", 0, 0, 0], ["Mn", "6h", 0.8289, 0.6578, 0.25]], "relaxed_in": "r²SCAN", "starting_structure": "a measured one from the Crystallography Open Database", "slab": {"atoms": 72, "thickness_A": 11.8, "surface_cell": {"a": 9.77, "b": 10.24, "gamma": 74.2}}}, "ground_state": {"method": "r²SCAN", "program": "dft", "energy_above_hull_meV_per_atom": 0, "magnetic_order": "antiferromagnetic"}, "notes_on_the_results": {"notes": ["The cut breaks 39.5 Hf–Mn (2.93 to 3.05 Å), 14.5 Mn–Mn (2.48 to 2.57 Å) and 6.2 Hf–Hf (3.03 to 3.26 Å) bonds per nm², for the two new faces together.", "Another cut of this face gives 2.29 J/m², as the mean of its two sides.", "Another cut of this face gives 2.27 J/m², as the mean of its two sides.", "The remaining notes are on the crystal's structure and ground state.", "Its volume ends 7% larger than in the measured structure from which it began, which is beyond the usual error.", "In its magnetic order, a distortion strains the crystal by up to 1.3% and shifts atoms by up to 0.06 Å, which is averaged out in the structure that is given."]}, "run_times": {"this_property": ["The learned potential PET-OMat, first guess at the structure, which DFT may not use (24 atoms): 10 s on 4 vCPUs (AMD EPYC).", "The learned potential PET-OMat, screening and relaxations of candidate slabs, 3 runs (at most 96 atoms): from 69 s (1 face) to 5.2 min (7 faces) on 16 vCPUs (AMD EPYC), summing to 7.9 min.", "r²SCAN relaxation in a fixed cell, 6 runs (spin-polarised, cell with vacuum): from 8.7 min (72 atoms, 16 k-points, 6 steps) to 26 min (72 atoms, 16 k-points, 7 steps) on 16 vCPUs, summing to 80 min.", "r²SCAN single point, 9 runs (spin-polarised): from 1.8 min (24 atoms, 616 k-points) to 28 min (72 atoms, 36 k-points, cell with vacuum) on 16 vCPUs, summing to 96 min.", "Together these used 49 vCPU-hours.", "These runs were for 6 cuts of its faces together."]}}